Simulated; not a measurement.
{"formula": "SrNb6O16", "space_group": "Amm2", "property": "infrared spectrum", "method": {"name": "r²SCAN, from the harmonic vibrations at Γ and the Born charges", "program": "dft", "known_error": "In our tests of r²SCAN on 200 measured infrared and Raman lines of 41 crystals, half of the frequencies were within 1.6% and nine in ten within 7%, soft ones worst, but no intensity was compared with a measurement."}, "notes": ["By symmetry, the optical modes are 8A2, seen in Raman spectra alone; and 22A1 + 14B1 + 22B2, seen in both Raman and infrared spectra.", "The remaining notes are on the crystal's structure and ground state.", "The gap in r²SCAN is typically 20 to 30% too narrow, by our tests."], "caution": "Some of these results are doubtful; see the notes after them.", "structure": {"cell": {"a": 3.862, "b": 10.361, "c": 14.839}, "sites": [["Sr", "2a", 0, 0, -0.0005], ["Nb", "2b", 0.5, 0, 0.1914], ["Nb", "2b", 0.5, 0, 0.4051], ["Nb", "4e", 0.5, 0.1817, 0.8368], ["Nb", "4e", 0.5, 0.1868, 0.5837], ["O", "2a", 0, 0, 0.1747], ["O", "2a", 0, 0, 0.396], ["O", "2b", 0.5, 0, 0.5417], ["O", "2b", 0.5, 0, 0.8864], ["O", "4d", 0, 0.1716, 0.86], ["O", "4d", 0, 0.186, 0.5861], ["O", "4e", 0.5, 0.1242, 0.2879], ["O", "4e", 0.5, 0.1277, 0.0844], ["O", "4e", 0.5, 0.1483, 0.7145], ["O", "4e", 0.5, 0.1926, 0.4451]], "relaxed_in": "r²SCAN", "starting_structure": "a calculated one from the Materials Project"}, "values": {"infrared_active_lines": 58, "strongest_line_cm-1": null, "as_calculated_for_the_unstable_structure": {"strongest_line_cm-1": null, "its_intensity_km_per_mol": null, "total_intensity_km_per_mol": 58845, "highest_polar_longitudinal_frequency_cm-1": 942, "lines": [{"frequency_cm-1": -204, "symmetry": "B1 (∥ a)", "relative_intensity": 100, "raman_active": true, "kinetic_energy": "O 51%, Nb 48%", "motion": "stretches Nb–O"}, {"frequency_cm-1": -162, "symmetry": "B1 (∥ a)", "relative_intensity": 7, "raman_active": true, "kinetic_energy": "Nb 87%"}, {"frequency_cm-1": -42, "symmetry": "B1 (∥ a)", "relative_intensity": 15, "raman_active": true, "kinetic_energy": "Nb 89%"}, {"frequency_cm-1": 98, "symmetry": "A1 (∥ c)", "relative_intensity": 10, "raman_active": true, "kinetic_energy": "Nb 76%, O 21%"}, {"frequency_cm-1": 126, "symmetry": "A1 (∥ c)", "relative_intensity": 10, "raman_active": true, "kinetic_energy": "O 55%, Sr 38%"}, {"frequency_cm-1": 453, "symmetry": "B2 (∥ b)", "relative_intensity": 21, "raman_active": true, "kinetic_energy": "O 86%", "motion": "stretches Nb–O"}, {"frequency_cm-1": 454, "symmetry": "A1 (∥ c)", "relative_intensity": 12, "raman_active": true, "kinetic_energy": "O 83%, Nb 17%", "motion": "stretches Nb–O"}, {"frequency_cm-1": 524, "symmetry": "B1 (∥ a)", "relative_intensity": 34, "raman_active": true, "kinetic_energy": "O 100%", "motion": "stretches Nb–O"}, {"frequency_cm-1": 532, "symmetry": "B2 (∥ b)", "relative_intensity": 12, "raman_active": true, "kinetic_energy": "O 99%", "motion": "stretches Nb–O"}, {"frequency_cm-1": 872, "symmetry": "A1 (∥ c)", "relative_intensity": 10, "raman_active": true, "kinetic_energy": "O 96%", "motion": "stretches Nb–O"}], "all_absorbing_lines_cm-1": [-204, -162, -74, -42, 44, 98, 101, 113, 126, 134, 139, 141, 145, 163, 169, 173, 186, 195, 197, 204, 212, 213, 228, 247, 259, 266, 267, 285, 300, 310, 319, 328, 334, 337, 352, 368, 372, 399, 408, 414, 427, 453, 454, 461, 487, 513, 515, 524, 532, 575, 576, 629, 645, 675, 803, 841, 871, 872], "their_relative_intensities": [100, 7, 9, 15, 8, 10, 10, 2, 10, 1, 1, 2, 1, 7, 7, 2, 1, 5, 10, 0, 0, 1, 2, 7, 4, 0, 2, 1, 2, 0, 6, 2, 3, 1, 1, 0, 0, 2, 2, 0, 1, 21, 12, 5, 0, 0, 3, 34, 12, 1, 9, 1, 1, 0, 0, 0, 0, 10]}}, "ground_state": {"method": "r²SCAN", "program": "dft", "energy_above_hull_meV_per_atom": 19, "magnetic_order": "none"}, "notes_on_the_results": {"notes": ["The mode at 204i cm⁻¹ would give the strongest line if its frequency were real. No line or strength counts as a value, since the structure is unstable.", "The Born charges, as means over directions and each element's atoms, are 2.72 for Sr, 8.05 for Nb and −3.19 for O.", "An imaginary frequency means that in r²SCAN the crystal would distort along that vibration. Moving the atoms along the vibration at 204i cm⁻¹ would lower the space group to Cm.", "The lines are at their harmonic, transverse frequencies, and a negative one is imaginary. Stability away from Γ wasn't calculated. Only some are described one by one, mostly the strongest. Intensities are areas, averaged over directions and for a mole of the formula as it's written. A relative one has the largest as 100. Brackets give the direction of the field that is absorbed. Only the main shares of the kinetic energy are given. A line with no motion named may still stretch bonds."]}, "run_times": {"this_property": ["r²SCAN DFPT Γ-point phonons, permittivity and Born charges with their ground state (23 atoms, 63 k-points, 128-point k-mesh for the field's response in a reduced basis): 10 min on 16 vCPUs (AMD EPYC)."]}}